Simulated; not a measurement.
{"series": "Core levels after adsorption of BuPO3H2 on hydroxylated amorphous oxides", "what_changes": "the oxide", "about": "These values are gathered from the members' own records, and the series may have further members that aren't given here. A pair of members is compared in the methods that have both. The methods disagree on it if two put it in opposite orders, each by more than any stated margin, and it's otherwise too close to tell if one is within that margin. Signs are counted likewise. A percentage is null where the mean size is within the margin. Agreement between methods doesn't show that they're right.", "quantities": [{"quantity": "P 2p3/2 binding energy from the clean face's vacuum level, in eV", "methods_and_checks": ["Plane-wave PAW DFT in VASP 6.6.1, as the difference of total energies with and without a core hole, corrected on a surface for the hole's periodic images. Each functional takes the same structure, which r²SCAN+rVV10 in our DFT code relaxed, mostly from a learned potential's proposal. Each element's binding energies are tied to one measured line, so the functionals' agreement on their size shows little, and it's their changes between members that test them. The runs have a frozen core, and on our test molecules r²SCAN's 2p shifts of Al, Si, P and S were on average 6 to 7% larger than all-electron PySCF's, by up to 0.6 eV, and some metals' were off by as large a share or more. A small shift whose initial- and final-state parts nearly cancel can be off by a larger one. A member with unlike atoms of an element gives the sort that its note names. Unless the quantity names an element, that atom can be of another element from one member to the next, as the one that binds comes first. Outside metals each face has its own zero, its vacuum level, so a change of binding energy between faces includes that of their potentials, and spectra wouldn't show it as it stands. Members can differ in their site and coverage, and their own records have the known errors."], "members": [{"member": "amorphous Al₂O₃ with 7.2 OH per nm²", "note": "2p3/2 of P in BuPO3H2, bonded to 3 O and C; its sort is unchecked against measurements", "r²SCAN": 139.19, "HSE06": 139.31, "PBEsol": 138.89}, {"member": "amorphous SiO₂ with 4.1 OH per nm²", "note": "2p3/2 of P in BuPO3H2 (which has no bond to the surface), bonded to 3 O and C; its sort is unchecked against measurements", "r²SCAN": 139.42, "HSE06": 139.52, "PBEsol": 139.13}], "agreement": {"margin": 0.1, "all methods": {"on_each_member's_sign": {"agree": 2, "disagree": 0}, "on_each_pair's_order": {"agree": 1, "disagree": 0}}, "HSE06 against r²SCAN": {"on_each_member's_sign": {"agree": 2, "disagree": 0}, "on_each_pair's_order": {"agree": 1, "disagree": 0}, "mean_difference": 0.11, "mean_absolute_difference_as_percent_of_the_mean_size": 0.1, "mean_absolute_difference_in_changes_between_members_as_percent_of_their_mean_size": 8.7}, "PBEsol against r²SCAN": {"on_each_member's_sign": {"agree": 2, "disagree": 0}, "on_each_pair's_order": {"agree": 1, "disagree": 0}, "mean_difference": -0.295, "mean_absolute_difference_as_percent_of_the_mean_size": 0.2, "mean_absolute_difference_in_changes_between_members_as_percent_of_their_mean_size": 4.3}}}, {"quantity": "shift from free BuPO3H2's P bonded to 3 O and C, in eV", "methods_and_checks": ["Plane-wave PAW DFT in VASP 6.6.1, as the difference of total energies with and without a core hole, corrected on a surface for the hole's periodic images. Each functional takes the same structure, which r²SCAN+rVV10 in our DFT code relaxed, mostly from a learned potential's proposal. Each element's binding energies are tied to one measured line, so the functionals' agreement on their size shows little, and it's their changes between members that test them. The runs have a frozen core, and on our test molecules r²SCAN's 2p shifts of Al, Si, P and S were on average 6 to 7% larger than all-electron PySCF's, by up to 0.6 eV, and some metals' were off by as large a share or more. A small shift whose initial- and final-state parts nearly cancel can be off by a larger one. A member with unlike atoms of an element gives the sort that its note names. Unless the quantity names an element, that atom can be of another element from one member to the next, as the one that binds comes first. Outside metals each face has its own zero, its vacuum level, so a change of binding energy between faces includes that of their potentials, and spectra wouldn't show it as it stands. Members can differ in their site and coverage, and their own records have the known errors."], "members": [{"member": "amorphous Al₂O₃ with 7.2 OH per nm²", "note": "2p3/2 of P in BuPO3H2, bonded to 3 O and C; counted from free BuPO3H2's P bonded to 3 O and C; its sort is unchecked against measurements", "r²SCAN": -0.06, "HSE06": -0.06, "PBEsol": -0.14}, {"member": "amorphous SiO₂ with 4.1 OH per nm²", "note": "2p3/2 of P in BuPO3H2 (which has no bond to the surface), bonded to 3 O and C; counted from free BuPO3H2's P bonded to 3 O and C; its sort is unchecked against measurements", "r²SCAN": 0.17, "HSE06": 0.16, "PBEsol": 0.11}], "agreement": {"margin": 0.1, "all methods": {"on_each_member's_sign": {"agree": 1, "disagree": 0, "too_close_to_tell": 1}, "on_each_pair's_order": {"agree": 1, "disagree": 0}}, "HSE06 against r²SCAN": {"on_each_member's_sign": {"agree": 1, "disagree": 0, "too_close_to_tell": 1}, "on_each_pair's_order": {"agree": 1, "disagree": 0}, "mean_difference": -0.005, "mean_absolute_difference_as_percent_of_the_mean_size": 4.3, "mean_absolute_difference_in_changes_between_members_as_percent_of_their_mean_size": 4.3}, "PBEsol against r²SCAN": {"on_each_member's_sign": {"agree": 1, "disagree": 0, "too_close_to_tell": 1}, "on_each_pair's_order": {"agree": 1, "disagree": 0}, "mean_difference": -0.07, "mean_absolute_difference_as_percent_of_the_mean_size": 60.9, "mean_absolute_difference_in_changes_between_members_as_percent_of_their_mean_size": 8.7}}}, {"quantity": "O 1s binding energy from the clean face's vacuum level, in eV", "methods_and_checks": ["Plane-wave PAW DFT in VASP 6.6.1, as the difference of total energies with and without a core hole, corrected on a surface for the hole's periodic images. Each functional takes the same structure, which r²SCAN+rVV10 in our DFT code relaxed, mostly from a learned potential's proposal. Each element's binding energies are tied to one measured line, so the functionals' agreement on their size shows little, and it's their changes between members that test them. The runs have a frozen core, and on our test molecules r²SCAN's 2p shifts of Al, Si, P and S were on average 6 to 7% larger than all-electron PySCF's, by up to 0.6 eV, and some metals' were off by as large a share or more. A small shift whose initial- and final-state parts nearly cancel can be off by a larger one. A member with unlike atoms of an element gives the sort that its note names. Unless the quantity names an element, that atom can be of another element from one member to the next, as the one that binds comes first. Outside metals each face has its own zero, its vacuum level, so a change of binding energy between faces includes that of their potentials, and spectra wouldn't show it as it stands. Members can differ in their site and coverage, and their own records have the known errors."], "members": [{"member": "amorphous Al₂O₃ with 7.2 OH per nm²", "note": "1s of O in BuPO3H2, bonded to P, and to Al of the surface; its sort is unchecked against measurements", "r²SCAN": 537.33, "HSE06": 537.32, "PBEsol": 537.33}, {"member": "amorphous SiO₂ with 4.1 OH per nm²", "note": "1s of O in BuPO3H2 (which has no bond to the surface), bonded to H and P; the mean of 1 at 538.83 and 1 at 539.52 in r²SCAN; its sort is unchecked against measurements", "r²SCAN": 539.18, "HSE06": 539.17, "PBEsol": 539.09}]}, {"quantity": "shift from free BuPO3H2's O bonded to P, in eV", "methods_and_checks": ["Plane-wave PAW DFT in VASP 6.6.1, as the difference of total energies with and without a core hole, corrected on a surface for the hole's periodic images. Each functional takes the same structure, which r²SCAN+rVV10 in our DFT code relaxed, mostly from a learned potential's proposal. Each element's binding energies are tied to one measured line, so the functionals' agreement on their size shows little, and it's their changes between members that test them. The runs have a frozen core, and on our test molecules r²SCAN's 2p shifts of Al, Si, P and S were on average 6 to 7% larger than all-electron PySCF's, by up to 0.6 eV, and some metals' were off by as large a share or more. A small shift whose initial- and final-state parts nearly cancel can be off by a larger one. A member with unlike atoms of an element gives the sort that its note names. Unless the quantity names an element, that atom can be of another element from one member to the next, as the one that binds comes first. Outside metals each face has its own zero, its vacuum level, so a change of binding energy between faces includes that of their potentials, and spectra wouldn't show it as it stands. Members can differ in their site and coverage, and their own records have the known errors."], "members": [{"member": "amorphous Al₂O₃ with 7.2 OH per nm²", "note": "1s of O in BuPO3H2, bonded to P, and to Al of the surface; counted from free BuPO3H2's O bonded to P; its sort is unchecked against measurements", "r²SCAN": 0.62, "HSE06": 0.61, "PBEsol": 0.51}, {"member": "amorphous SiO₂ with 4.1 OH per nm²", "note": "1s of O in BuPO3H2 (which has no bond to the surface), bonded to P; counted from free BuPO3H2's O bonded to P; its sort is unchecked against measurements", "r²SCAN": 0.45, "HSE06": 0.43, "PBEsol": 0.4}], "agreement": {"margin": 0.1, "all methods": {"on_each_member's_sign": {"agree": 2, "disagree": 0}, "on_each_pair's_order": {"agree": 1, "disagree": 0}}, "HSE06 against r²SCAN": {"on_each_member's_sign": {"agree": 2, "disagree": 0}, "on_each_pair's_order": {"agree": 1, "disagree": 0}, "mean_difference": -0.015, "mean_absolute_difference_as_percent_of_the_mean_size": 2.8, "mean_absolute_difference_in_changes_between_members_as_percent_of_their_mean_size": 5.9}, "PBEsol against r²SCAN": {"on_each_member's_sign": {"agree": 2, "disagree": 0}, "on_each_pair's_order": {"agree": 1, "disagree": 0}, "mean_difference": -0.08, "mean_absolute_difference_as_percent_of_the_mean_size": 15.0, "mean_absolute_difference_in_changes_between_members_as_percent_of_their_mean_size": 35.3}}}, {"quantity": "C 1s binding energy from the clean face's vacuum level, in eV", "methods_and_checks": ["Plane-wave PAW DFT in VASP 6.6.1, as the difference of total energies with and without a core hole, corrected on a surface for the hole's periodic images. Each functional takes the same structure, which r²SCAN+rVV10 in our DFT code relaxed, mostly from a learned potential's proposal. Each element's binding energies are tied to one measured line, so the functionals' agreement on their size shows little, and it's their changes between members that test them. The runs have a frozen core, and on our test molecules r²SCAN's 2p shifts of Al, Si, P and S were on average 6 to 7% larger than all-electron PySCF's, by up to 0.6 eV, and some metals' were off by as large a share or more. A small shift whose initial- and final-state parts nearly cancel can be off by a larger one. A member with unlike atoms of an element gives the sort that its note names. Unless the quantity names an element, that atom can be of another element from one member to the next, as the one that binds comes first. Outside metals each face has its own zero, its vacuum level, so a change of binding energy between faces includes that of their potentials, and spectra wouldn't show it as it stands. Members can differ in their site and coverage, and their own records have the known errors."], "members": [{"member": "amorphous Al₂O₃ with 7.2 OH per nm²", "note": "1s of C in BuPO3H2, bonded to 2 H, C and P; its sort is unchecked against measurements", "r²SCAN": 290.69, "HSE06": 290.77, "PBEsol": 290.71}, {"member": "amorphous SiO₂ with 4.1 OH per nm²", "note": "1s of C in BuPO3H2 (which has no bond to the surface), bonded to 2 H, C and P; its sort is unchecked against measurements", "r²SCAN": 290.43, "HSE06": 290.49, "PBEsol": 290.45}], "agreement": {"margin": 0.1, "all methods": {"on_each_member's_sign": {"agree": 2, "disagree": 0}, "on_each_pair's_order": {"agree": 1, "disagree": 0}}, "HSE06 against r²SCAN": {"on_each_member's_sign": {"agree": 2, "disagree": 0}, "on_each_pair's_order": {"agree": 1, "disagree": 0}, "mean_difference": 0.07, "mean_absolute_difference_as_percent_of_the_mean_size": 0.0, "mean_absolute_difference_in_changes_between_members_as_percent_of_their_mean_size": 7.7}, "PBEsol against r²SCAN": {"on_each_member's_sign": {"agree": 2, "disagree": 0}, "on_each_pair's_order": {"agree": 1, "disagree": 0}, "mean_difference": 0.02, "mean_absolute_difference_as_percent_of_the_mean_size": 0.0, "mean_absolute_difference_in_changes_between_members_as_percent_of_their_mean_size": 0.0}}}, {"quantity": "shift from free BuPO3H2's C bonded to 2 H, C and P, in eV", "methods_and_checks": ["Plane-wave PAW DFT in VASP 6.6.1, as the difference of total energies with and without a core hole, corrected on a surface for the hole's periodic images. Each functional takes the same structure, which r²SCAN+rVV10 in our DFT code relaxed, mostly from a learned potential's proposal. Each element's binding energies are tied to one measured line, so the functionals' agreement on their size shows little, and it's their changes between members that test them. The runs have a frozen core, and on our test molecules r²SCAN's 2p shifts of Al, Si, P and S were on average 6 to 7% larger than all-electron PySCF's, by up to 0.6 eV, and some metals' were off by as large a share or more. A small shift whose initial- and final-state parts nearly cancel can be off by a larger one. A member with unlike atoms of an element gives the sort that its note names. Unless the quantity names an element, that atom can be of another element from one member to the next, as the one that binds comes first. Outside metals each face has its own zero, its vacuum level, so a change of binding energy between faces includes that of their potentials, and spectra wouldn't show it as it stands. Members can differ in their site and coverage, and their own records have the known errors."], "members": [{"member": "amorphous Al₂O₃ with 7.2 OH per nm²", "note": "1s of C in BuPO3H2, bonded to 2 H, C and P; counted from free BuPO3H2's C bonded to 2 H, C and P; its sort is unchecked against measurements", "r²SCAN": -0.16, "HSE06": -0.14, "PBEsol": -0.2}, {"member": "amorphous SiO₂ with 4.1 OH per nm²", "note": "1s of C in BuPO3H2 (which has no bond to the surface), bonded to 2 H, C and P; counted from free BuPO3H2's C bonded to 2 H, C and P; its sort is unchecked against measurements", "r²SCAN": -0.41, "HSE06": -0.42, "PBEsol": -0.46}], "agreement": {"margin": 0.1, "all methods": {"on_each_member's_sign": {"agree": 2, "disagree": 0}, "on_each_pair's_order": {"agree": 1, "disagree": 0}}, "HSE06 against r²SCAN": {"on_each_member's_sign": {"agree": 2, "disagree": 0}, "on_each_pair's_order": {"agree": 1, "disagree": 0}, "mean_difference": 0.005, "mean_absolute_difference_as_percent_of_the_mean_size": 5.3, "mean_absolute_difference_in_changes_between_members_as_percent_of_their_mean_size": 12.0}, "PBEsol against r²SCAN": {"on_each_member's_sign": {"agree": 2, "disagree": 0}, "on_each_pair's_order": {"agree": 1, "disagree": 0}, "mean_difference": -0.045, "mean_absolute_difference_as_percent_of_the_mean_size": 15.8, "mean_absolute_difference_in_changes_between_members_as_percent_of_their_mean_size": 4.0}}}, {"quantity": "shift from free BuPO3H2's O bonded to H and P, in eV", "methods_and_checks": ["Plane-wave PAW DFT in VASP 6.6.1, as the difference of total energies with and without a core hole, corrected on a surface for the hole's periodic images. Each functional takes the same structure, which r²SCAN+rVV10 in our DFT code relaxed, mostly from a learned potential's proposal. Each element's binding energies are tied to one measured line, so the functionals' agreement on their size shows little, and it's their changes between members that test them. The runs have a frozen core, and on our test molecules r²SCAN's 2p shifts of Al, Si, P and S were on average 6 to 7% larger than all-electron PySCF's, by up to 0.6 eV, and some metals' were off by as large a share or more. A small shift whose initial- and final-state parts nearly cancel can be off by a larger one. A member with unlike atoms of an element gives the sort that its note names. Unless the quantity names an element, that atom can be of another element from one member to the next, as the one that binds comes first. Outside metals each face has its own zero, its vacuum level, so a change of binding energy between faces includes that of their potentials, and spectra wouldn't show it as it stands. Members can differ in their site and coverage, and their own records have the known errors."], "members": [{"member": "amorphous Al₂O₃ with 7.2 OH per nm²", "note": "1s of O in BuPO3H2, bonded to H and P; the mean of 1 at -1.49 and 1 at -1.06 in r²SCAN; counted from free BuPO3H2's O bonded to H and P; its sort is unchecked against measurements", "r²SCAN": -1.27, "HSE06": -1.26, "PBEsol": -1.3}, {"member": "amorphous SiO₂ with 4.1 OH per nm²", "note": "1s of O in BuPO3H2 (which has no bond to the surface), bonded to H and P; the mean of 1 at -0.66 and 1 at 0.05 in r²SCAN; counted from free BuPO3H2's O bonded to H and P; its sort is unchecked against measurements", "r²SCAN": -0.31, "HSE06": -0.3, "PBEsol": -0.35}], "agreement": {"margin": 0.1, "all methods": {"on_each_member's_sign": {"agree": 2, "disagree": 0}, "on_each_pair's_order": {"agree": 1, "disagree": 0}}, "HSE06 against r²SCAN": {"on_each_member's_sign": {"agree": 2, "disagree": 0}, "on_each_pair's_order": {"agree": 1, "disagree": 0}, "mean_difference": 0.01, "mean_absolute_difference_as_percent_of_the_mean_size": 1.3, "mean_absolute_difference_in_changes_between_members_as_percent_of_their_mean_size": 0.0}, "PBEsol against r²SCAN": {"on_each_member's_sign": {"agree": 2, "disagree": 0}, "on_each_pair's_order": {"agree": 1, "disagree": 0}, "mean_difference": -0.035, "mean_absolute_difference_as_percent_of_the_mean_size": 4.4, "mean_absolute_difference_in_changes_between_members_as_percent_of_their_mean_size": 1.0}}}, {"quantity": "shift from free BuPO3H2's C bonded to 3 H and C, in eV", "methods_and_checks": ["Plane-wave PAW DFT in VASP 6.6.1, as the difference of total energies with and without a core hole, corrected on a surface for the hole's periodic images. Each functional takes the same structure, which r²SCAN+rVV10 in our DFT code relaxed, mostly from a learned potential's proposal. Each element's binding energies are tied to one measured line, so the functionals' agreement on their size shows little, and it's their changes between members that test them. The runs have a frozen core, and on our test molecules r²SCAN's 2p shifts of Al, Si, P and S were on average 6 to 7% larger than all-electron PySCF's, by up to 0.6 eV, and some metals' were off by as large a share or more. A small shift whose initial- and final-state parts nearly cancel can be off by a larger one. A member with unlike atoms of an element gives the sort that its note names. Unless the quantity names an element, that atom can be of another element from one member to the next, as the one that binds comes first. Outside metals each face has its own zero, its vacuum level, so a change of binding energy between faces includes that of their potentials, and spectra wouldn't show it as it stands. Members can differ in their site and coverage, and their own records have the known errors."], "members": [{"member": "amorphous Al₂O₃ with 7.2 OH per nm²", "note": "1s of C in BuPO3H2, bonded to 3 H and C; counted from free BuPO3H2's C bonded to 3 H and C; its sort is unchecked against measurements", "r²SCAN": -0.78, "HSE06": -0.76, "PBEsol": -0.84}, {"member": "amorphous SiO₂ with 4.1 OH per nm²", "note": "1s of C in BuPO3H2 (which has no bond to the surface), bonded to 3 H and C; counted from free BuPO3H2's C bonded to 3 H and C; its sort is unchecked against measurements", "r²SCAN": -0.85, "HSE06": -0.86, "PBEsol": -0.91}], "agreement": {"margin": 0.1, "all methods": {"on_each_member's_sign": {"agree": 2, "disagree": 0}, "on_each_pair's_order": {"agree": 0, "disagree": 0, "too_close_to_tell": 1}}, "HSE06 against r²SCAN": {"on_each_member's_sign": {"agree": 2, "disagree": 0}, "on_each_pair's_order": {"agree": 0, "disagree": 0, "too_close_to_tell": 1}, "mean_difference": 0.005, "mean_absolute_difference_as_percent_of_the_mean_size": 1.8, "mean_absolute_difference_in_changes_between_members_as_percent_of_their_mean_size": null}, "PBEsol against r²SCAN": {"on_each_member's_sign": {"agree": 2, "disagree": 0}, "on_each_pair's_order": {"agree": 0, "disagree": 0, "too_close_to_tell": 1}, "mean_difference": -0.06, "mean_absolute_difference_as_percent_of_the_mean_size": 7.4, "mean_absolute_difference_in_changes_between_members_as_percent_of_their_mean_size": null}}}, {"quantity": "shift from free BuPO3H2's C bonded to 2 H and 2 C, in eV", "methods_and_checks": ["Plane-wave PAW DFT in VASP 6.6.1, as the difference of total energies with and without a core hole, corrected on a surface for the hole's periodic images. Each functional takes the same structure, which r²SCAN+rVV10 in our DFT code relaxed, mostly from a learned potential's proposal. Each element's binding energies are tied to one measured line, so the functionals' agreement on their size shows little, and it's their changes between members that test them. The runs have a frozen core, and on our test molecules r²SCAN's 2p shifts of Al, Si, P and S were on average 6 to 7% larger than all-electron PySCF's, by up to 0.6 eV, and some metals' were off by as large a share or more. A small shift whose initial- and final-state parts nearly cancel can be off by a larger one. A member with unlike atoms of an element gives the sort that its note names. Unless the quantity names an element, that atom can be of another element from one member to the next, as the one that binds comes first. Outside metals each face has its own zero, its vacuum level, so a change of binding energy between faces includes that of their potentials, and spectra wouldn't show it as it stands. Members can differ in their site and coverage, and their own records have the known errors."], "members": [{"member": "amorphous Al₂O₃ with 7.2 OH per nm²", "note": "1s of C in BuPO3H2, bonded to 2 H and 2 C; the mean of 1 at -0.68 and 1 at -0.22 in r²SCAN; counted from free BuPO3H2's C bonded to 2 H and 2 C (the one at 290.71 eV in r²SCAN, 1.52 and 1.52 Å from its heavy neighbours) and free BuPO3H2's C bonded to 2 H and 2 C (the one at 290.77 eV in r²SCAN, 1.52 and 1.53 Å from its heavy neighbours); its sort is unchecked against measurements", "r²SCAN": -0.45, "HSE06": -0.44, "PBEsol": -0.51}, {"member": "amorphous SiO₂ with 4.1 OH per nm²", "note": "1s of C in BuPO3H2 (which has no bond to the surface), bonded to 2 H and 2 C; counted from free BuPO3H2's C bonded to 2 H and 2 C (the mean of 2 such atoms, at 290.74 eV in r²SCAN, which lie from 290.71 to 290.77); its sort is unchecked against measurements", "r²SCAN": -0.74, "HSE06": -0.77, "PBEsol": -0.81}], "agreement": {"margin": 0.1, "all methods": {"on_each_member's_sign": {"agree": 2, "disagree": 0}, "on_each_pair's_order": {"agree": 1, "disagree": 0}}, "HSE06 against r²SCAN": {"on_each_member's_sign": {"agree": 2, "disagree": 0}, "on_each_pair's_order": {"agree": 1, "disagree": 0}, "mean_difference": -0.01, "mean_absolute_difference_as_percent_of_the_mean_size": 3.4, "mean_absolute_difference_in_changes_between_members_as_percent_of_their_mean_size": 13.8}, "PBEsol against r²SCAN": {"on_each_member's_sign": {"agree": 2, "disagree": 0}, "on_each_pair's_order": {"agree": 1, "disagree": 0}, "mean_difference": -0.065, "mean_absolute_difference_as_percent_of_the_mean_size": 10.9, "mean_absolute_difference_in_changes_between_members_as_percent_of_their_mean_size": 3.4}}}]}